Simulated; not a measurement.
{"fragment": "SiH2I", "formula": "SiH2I", "covered_by": "CO*, 12 in the cell, or 9.6 a nm²", "face": "tetragonal WSi₂(112)", "about": "Part of a network of reactions for the thermal atomic layer deposition of WSi2 on itself. The slab was cut from the crystal at rev-vdW-DF2's lattice (a = 3.226, c = 7.858 Å), and is 8.4 Å thick, with its lowest 57% of atoms held and Si outermost. In rev-vdW-DF2 it had the lowest surface energy of 19 endings of 9 low-index faces that aren't polar, each in its smallest cell, at chemical potentials midway between those of the film's equilibria with its two neighbouring solids. In rev-vdW-DF2's tests of this slab with Cl, CO and an adatom, a finer k-mesh than the energies' moved an energy of adsorption by up to 0.005 eV (0.3%), a wider cell (where the site was the same) by 0.04 eV (2.4%), and more held layers by 0.09 eV (5.5%), where the percentages are of those energies' mean size. Its outer atoms shift off their symmetric places, in patterns that lie within 0.02 eV a cell of one another. The film is taken to be this form of the crystal, though it may grow in another, or be amorphous.", "method": "Plane-wave PAW DFT in our DFT code. rev-vdW-DF2 made the structures and vibrations, from starts that learned potentials proposed, and r²SCAN+rVV10, optB88-vdW and RPBE are single points on those structures. optB88-vdW is close kin to rev-vdW-DF2, so their agreement shows little. RPBE has no dispersion, so it binds large fragments too weakly, to the slab and to each other. A star marks what is adsorbed. Energies are electronic, with no zero-point energy unless they say so. PET-MAD ran with D3 dispersion. The slab is W24Si60, with its lowest 48 atoms held, in a cell of 1.24 nm² by 25 Å, with a dipole correction. Its k-mesh is 2×2 shifted for structures and 3×3 for energies, which are extrapolated from a Gaussian smearing of 0.2 eV. Each energy had a search for lower electronic states. rev-vdW-DF2's also tested for a magnet, and the other methods have spin only where it found one. In a bond or a structure the slab's atoms are marked (s) and the layer's (l), and z is from the slab's highest atom under the layer alone. Atoms count as bonded within 1.22 times the sum of their covalent radii plus 0.1 Å, and hollows of different stacking aren't told apart. Wavenumbers are with the slab held still, so by the reduced mass the stretch of a bond to one of its atoms is too low, by up to about half where that atom is much the lighter. The layer is held still too, so the stretch of a heavy atom's bond to one of its light atoms can be several times too low. The layer's copies are spectators, and whatever the equation names is added to them. Every structure has that same count, which stay whole on the slab but are arranged anew, and its energy is taken against the layer alone, as its own search arranged it, which needn't be the lowest way. What is added can squeeze the spectators into the rest of a small cell, which can cost more than on a wide face at this coverage. Only a metal atom that is added, bare or in a complex, may bond to spectators, and not if one of its ligands is their like. Any other bond to one counts as another species, and so as another step. Whether such a layer would form, or last at a process's temperature, isn't tested here.", "the_layer_alone_in_rev-vdW-DF2": {"copies_by_their_bonds": {"C to 2 Si": 5, "C to 1 W": 3, "C to 1 Si and 1 W": 3, "C to 1 Si": 1}, "it_rebuilds_the_face": "It moves atoms of the slab by up to about 1.7 Å."}, "known_errors": ["Against 9 binding energies of H, O and small molecules on Ru, Rh and Ir, derived from measurements, the mean absolute error was 0.33 eV (29% of the mean size) in rev-vdW-DF2, 0.49 (43%) in r²SCAN+rVV10, 0.33 (29%) in optB88-vdW and 0.29 (25%) in RPBE. In rev-vdW-DF2, all of them were too strong. RPBE's error is mostly that of NH₃ and two alkanes, which it binds too weakly or not at all. In rev-vdW-DF2, 7 differences between them of over 0.2 eV (0.61 on average) were 25% off, and 100% had the right sign. So rev-vdW-DF2 missed our pass mark (0.2 eV and 25%, with differences under 50% off and 85% right in sign). Trends between faces are barely tested. No measured case had a halogen, a precursor or a large ligand, or was on Mo or a compound.", "That check is of clean faces. Among spectators only two values were checked, water's binding among O on Ru and CO's barrier to burning among O on Rh (with 0.44 of a layer, against the measured 0.5), and the mean absolute error was 0.18 eV (20% of the mean size) in rev-vdW-DF2, 0.33 (37%) in r²SCAN+rVV10, 0.18 (21%) in optB88-vdW and 0.27 (30%) in RPBE. These are too few for a pass.", "A lower arrangement may exist. A fragment that is no step's reactant has seldom had such a start.", "Of 161 random states and tops on covered faces, a search twice as long from another seed found one lower by over 0.1 eV for 29 (18%), by 1.12 eV at most, and only a higher one for 25. It found one for 1 of the 2 that had none.", "In 14 random cases with no spin in the narrower cells, VASP's r²SCAN+rVV10 gave the saddles' heights over their two ends within 0.008 eV of this program's on average (1.0% of their mean size), and 0.04 eV at worst."], "search": "The learned potential PET-MAD relaxed 124 starts, and then 64 changes to the lowest. Some were set aside, as two spectators came within bonding distance (44 starts); it bonded to a spectator (29 starts); one of the slab's atoms left its site (14 starts); a spectator rose out of contact with the slab (2 starts); it broke up (1 start). Another learned potential relaxed the lowest again. DFT relaxed 4 of the proposed structures.", "reaction": "SiH4(g) + HI(g) → SiH2I* + 1.5 H2(g)", "its_energy_eV": {"covered": {"r²SCAN+rVV10": -2.14, "optB88-vdW": -1.98, "RPBE": -1.18, "signs": "agree"}}, "in_rev-vdW-DF2": {"bonded": "Si to 1 Si", "bonds_to_the_slab_Å": {"Si1–Si(s)": [2.36]}, "own_bonds_Å": {"Si1–H2": 1.49, "Si1–H3": 1.49, "Si1–I4": 2.46}, "bader_charge_e": 0.23, "bader_charges_e": {"Si1": 1.92, "H2": -0.6, "H3": -0.61, "I4": -0.48}, "work_function_eV": {"the_layer_alone": 6.04, "with_it": 5.8}, "wavenumbers_cm-1": "14 35 55 107 275 352 431 652 723 868 2174 2203", "to_the_nearest_spectators_Å": ["H3–O(l) 2.79", "H3–O(l) 2.92", "Si1–O(l) 3.04"], "structure_Å": "Si1 0.00 0.00 2.69; H2 0.74 1.06 3.42; H3 -1.47 0.21 2.69; I4 0.43 -2.17 3.77; Si(s) 0.77 -0.19 0.47; O(l) -3.46 1.60 1.30; O(l) -3.93 -1.12 1.84; O(l) -0.90 2.74 1.73"}, "notes": ["So that value says nothing of the layer's effect, and isn't given."], "doubts": ["Some of these results are doubtful; see the notes after them."], "notes_on_the_results": {"doubts": ["SiH2I*, with the layer, moves an atom of the slab by about 1.75 Å, so it doesn't simply lie on the face as that was cut.", "In rev-vdW-DF2 2 of 4 starts of SiH2I* didn't stay as they were. The lowest of those bonded to a spectator, or changed or pushed off one, 0.09 eV above the given state.", "The layer itself may not last. In rev-vdW-DF2 a structure of it in which one of the slab's atoms left its site lay 1.03 eV lower, and was set aside."]}, "run_times": ["a search for a fragment's layers with the learned potential PET-MAD (140 atoms): 8,206 s on 16 vCPUs (AMD EPYC).", "anneals by molecular dynamics, and relaxations with a learned potential, and not DFT (108 atoms): 87 s on one shared H100.", "relaxations with a learned potential, and not DFT, 2 runs (108 to 112 atoms): 1 to 2 s each on one shared H100.", "rev-vdW-DF2 relaxation of a slab in our DFT code, 9 runs (108 to 112 atoms): 63 to 382 s each on 16 vCPUs (AMD EPYC, Intel Xeon).", "rev-vdW-DF2 single point on a slab in our DFT code, with a search for lower electronic states, 5 runs (108 to 112 atoms): 22 to 563 s each on 16 vCPUs (AMD EPYC, Intel Xeon).", "a search for a fragment's poses with the learned potential PET-MAD (88 atoms): 162 s on 16 vCPUs (Intel Xeon).", "a search for a fragment's poses among spectators with the learned potential PET-MAD (112 atoms): 1,095 s on 16 vCPUs (AMD EPYC).", "r²SCAN+rVV10 single point on a slab in our DFT code, with a search for lower electronic states, 3 runs (108 to 112 atoms): 177 to 237 s each on 16 vCPUs (AMD EPYC, Intel Xeon).", "optB88-vdW single point on a slab in our DFT code, with a search for lower electronic states, 3 runs (108 to 112 atoms): 50 to 74 s each on 16 vCPUs (AMD EPYC, Intel Xeon).", "RPBE single point on a slab in our DFT code, with a search for lower electronic states, 3 runs (108 to 112 atoms): 42 to 62 s each on 16 vCPUs (AMD EPYC, Intel Xeon).", "rev-vdW-DF2 force constants of an adsorbate by finite differences in our DFT code (112 atoms): 858 s on 16 vCPUs (Intel Xeon)."]}